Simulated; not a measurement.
{"formula": "GdSi2", "space_group": "I4_1/amd", "property": "magnetic moments under pressure", "method": {"name": "r²SCAN, from cells of slightly less and more volume with the shape and atoms relaxed, at 0 K", "program": "dft", "known_error": "In our tests of r²SCAN on three strongly magnetic metals, the net moment's fall with pressure was within 12% of the measured one in two of them, but three times too small in YFe₂, and in 29 crystals whose d ln m/d ln V was 1 or more, another meta-GGA found no magnetic order in half, and typically differed by a factor of two in the rest."}, "notes": ["The remaining notes are on the crystal's structure and ground state.", "r²SCAN can choose the wrong magnetic order in a metal."], "caution": "The crystal's structure or ground state is in some doubt; see the notes after the results.", "values": {"log_moment_slope_with_log_volume": 0.02, "hydrostatic_bulk_modulus_GPa": 87.5}, "structure": {"origin_choice": 2, "cell": {"a": 4.077, "c": 14.03}, "sites": [["Gd", "4a", 0, 0.75, 0.125], ["Si", "8e", 0, 0.25, 0.2912]], "relaxed_in": "r²SCAN", "starting_structure": "a calculated one from the Materials Project"}, "ground_state": {"method": "r²SCAN", "program": "dft", "energy_above_hull_meV_per_atom": 41, "magnetic_order": "antiferromagnetic"}, "notes_on_the_results": {"notes": ["With 2% less and more volume (steps of 0.02 in ln V), and the shape and atoms relaxed, in the same magnetic order, the pressure changes by +1.81 and −1.69 GPa, which is a bulk modulus of 87.5 GPa. Each 1% of volume changes a by 0.49% and c by 0.01%.", "The integral of the spin density's size, which is 2.46 μB per atom, changes by −0.04% when squeezed and by +0.04% when stretched, so d ln m/d ln V is 0.02.", "The remaining notes are on the crystal's structure and ground state.", "In its magnetic order, a distortion strains the crystal by up to 0.5%, which is averaged out in the structure that is given."]}, "run_times": {"this_property": ["r²SCAN relaxation in a fixed cell, 9 runs (12 atoms, 432 k-points, spin-polarised): from 22 s (1 step) to 51 s (3 steps) on 16 vCPUs (AMD EPYC), summing to 5.0 min."]}}